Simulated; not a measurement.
{"reaction": "Ga(OEt) → Ga + OEt", "what": "Loss of OEt from ethoxogallium as a radical, in the gas", "ligands": {"OEt": "ethoxo"}, "about": "Each species is calculated as one uncharged molecule in vacuum, in its lowest form found, whatever its form in a real solid, liquid or vapour. Molecules are chosen to fill series, and some have never been made.", "series": ["Loss of OEt from M(OEt) as a radical, in the gas", "Loss of X from GaX as a radical, in the gas"], "method": {"program": "The DFT code, in Gaussian basis sets, with all electrons and scalar relativity (X2C).", "structures": "Shapes, conformers and spins were searched with the learned potential OrbMol-v2. The lowest few of each spin were then relaxed in PBE0-D3(BJ), which also gave the harmonic vibrations. That used x2c-TZVPPall on C and H, and the energies' basis on other atoms.", "energies": "Single points on those structures, each with a search for lower electronic states, in x2c-TZVPPall (quadruple zeta from K on) with added diffuse functions, and with no counterpoise correction. Open shells are unrestricted, and so is a singlet where that lowers it. Each species has the spin that is lowest in ωB97M-V, which is the main method. ωB97M(2) is a double hybrid.", "CCSD(T)": "On restricted Hartree–Fock orbitals, in x2c-TZVPPall, plus MP2's change on going to x2c-QZVPPall with added diffuse functions. Hf to Hg instead have cc-pwCVTZ-PP and cc-pwCVQZ-PP, with core potentials. The valence is correlated, with any shells just under it, and the rest is frozen. It isn't extrapolated to a complete basis.", "thermal_terms": "An ideal gas at 1 bar, of rigid rotors with PBE0-D3(BJ)'s unscaled harmonic vibrations. The entropy of modes under about 100 cm⁻¹ is damped by Grimme's formula. Only one conformer counts, so entropies and free energies of floppy molecules are rough. All the methods share these terms, and the spin–orbit shift.", "charges_and_bond_orders": "Intrinsic charges and spin populations come from the DFT code's own form of intrinsic atomic orbitals, and bond orders are Wiberg–Mayer indices in similar orbitals.", "spin_orbit_coupling": "Only degenerate radicals' first-order lowering is counted, from their PBE0 orbitals, or for a free atom from the DFT code's built-in PBE atom."}, "check_against_measurements": "This reaction counts as unchecked, as the check had too few cases like it. On 36 measured main-group bond enthalpies (nearly all to H, halogens or alkyls, and none of them to Ga or In), ωB97M-V is off by a mean of 10 kJ/mol (3.1%), and passes the marks that were set beforehand.", "check_of_the_search": "Of 139 random reactions that were searched again, with 2.5 times the effort and other random starts, 0 of 263 species and 2 of 32 saddles came out over 4 kJ/mol lower. The largest fall in a barrier was 41 kJ/mol (13%). The reaction enthalpies moved by a mean of 0.1 kJ/mol (0.04%). That leaves out 1 whose repeat hadn't ended.", "products_less_reactants": {"enthalpy_at_298_K_kJ_per_mol": {"ωB97M-V": 388.9, "PBE0-D3(BJ)": 377.3, "r²SCAN-D4": 382.2, "ωB97M(2)": 401.4, "CCSD(T)": 400.5}, "agreement": "The 5 values agree on its sign. They span 24 kJ/mol, or 6% of ωB97M-V's.", "its_parts_kJ_per_mol": {"ωB97M-V electronic energy": 405.1, "spin–orbit shift": -7.1, "PBE0-D3(BJ) zero-point energy": -12.3, "heating to 298 K": 3.2}, "PBE0-D3(BJ)_entropy_at_298_K_J_per_mol_K": 125, "ωB97M-V_Gibbs_energy_at_1_bar_kJ_per_mol": {"298 K": 352, "500 K": 324, "700 K": 295}, "D3(BJ)_dispersion's_part_of_PBE0's_value_kJ_per_mol": 6.5}, "the_broken_bond_in_PBE0-D3(BJ)": {"ligand": "OEt", "distances_Å": {"Ga–O": 1.79}, "bond_order": 1.01, "relaxed_force_constant_N_per_m": 279, "ligand's_intrinsic_charge_e": -0.42, "ligand's_Bader_charge_e": -0.68, "electronic_energy_to_part_the_unrelaxed_fragments_kJ_per_mol": 397, "their_relaxation_afterwards_kJ_per_mol": {"the rest": 0, "the ligand": -5}}, "ceilings_on_the_rate": {"method": "A rough ceiling, as no path was searched: the equilibrium constant, times the rate at which the two products would rejoin if every collision of hard spheres 5 Å across did so, and at most kT/h. A barrier to rejoining, a change of spin or the need to line up makes the real rate lower, perhaps by powers of ten. It's the forward rate alone, in the high-pressure limit, so a small molecule at a reactor's pressure can be far slower, and a surface far faster. The rates aren't checked against measurements, and an error of 10 kJ/mol changes one 8-fold at 300 °C. The methods share their entropies, whose error can be tenfold too, and isn't in the spread.", "200 °C": {"log10_of_the_rate_per_s": {"ωB97M-V": -26.3, "PBE0-D3(BJ)": -25.0, "r²SCAN-D4": -25.6, "ωB97M(2)": -27.7, "CCSD(T)": -27.6}, "spread_across_methods_in_powers_of_ten": 2.7, "in_ωB97M-V": {"set_by": "the products' parting", "ΔH_kJ_per_mol": 391, "log10_of_the_prefactor_of_exp(−ΔH/RT)_per_s": 16.8}}, "300 °C": {"log10_of_the_rate_per_s": {"ωB97M-V": -18.8, "PBE0-D3(BJ)": -17.7, "r²SCAN-D4": -18.2, "ωB97M(2)": -19.9, "CCSD(T)": -19.8}, "spread_across_methods_in_powers_of_ten": 2.2, "in_ωB97M-V": {"set_by": "the products' parting", "ΔH_kJ_per_mol": 392, "log10_of_the_prefactor_of_exp(−ΔH/RT)_per_s": 16.9}}, "400 °C": {"log10_of_the_rate_per_s": {"ωB97M-V": -13.4, "PBE0-D3(BJ)": -12.5, "r²SCAN-D4": -12.9, "ωB97M(2)": -14.4, "CCSD(T)": -14.3}, "spread_across_methods_in_powers_of_ten": 1.9, "in_ωB97M-V": {"set_by": "the products' parting", "ΔH_kJ_per_mol": 392, "log10_of_the_prefactor_of_exp(−ΔH/RT)_per_s": 17.0}}}, "species": [{"species": "Ga(OEt)", "name": "ethoxogallium", "formula": "C2H5GaO", "spin": "singlet", "spins_tried": ["singlet", "triplet"], "starts_relaxed": {"by the learned potential": 30, "by DFT, until clearly higher": 3}, "in_PBE0-D3(BJ)": {"bonds_to_the_centre": [{"ligand": "OEt", "count": 1, "distances_Å": {"Ga–O": 1.79}, "bond_order": 1.01, "relaxed_force_constant_N_per_m": 279, "ligand's_intrinsic_charge_e": -0.42}], "centre's_charge_e": {"intrinsic": 0.42, "Bader": 0.68}, "dipole_moment_D": 0.75, "highest_filled_level_eV": -7.1, "orbital_gap_eV": 6.11, "zero_point_energy_kJ_per_mol": 181.5, "entropy_at_298_K_J_per_mol_K": 323, "strongest_harmonic_infrared_bands_[cm⁻¹,km/mol]": [[500, 72], [1186, 351], [3000, 90], [3026, 32], [3119, 73]], "atoms_Å": "Ga 0.000 0.000 0.000; C 3.413 1.209 0.004; C 2.245 2.102 -0.364; O 1.020 1.439 -0.302; H 3.473 0.356 -0.675; H 3.301 0.832 1.023; H 4.356 1.758 -0.054; H 2.389 2.496 -1.378; H 2.219 2.969 0.309"}}, {"species": "Ga", "name": "gallium atom", "formula": "Ga", "spin": "doublet", "⟨S²⟩_in_ωB97M-V": 0.753, "spins_tried": ["doublet", "quartet"], "in_PBE0-D3(BJ)": {"centre's_intrinsic_spin_population": 1.0, "dipole_moment_D": 0.0, "highest_filled_level_eV": -3.76, "orbital_gap_eV": 1.87, "zero_point_energy_kJ_per_mol": 0.0, "entropy_at_298_K_J_per_mol_K": 169, "atoms_Å": "Ga 0.000 0.000 0.000"}}, {"species": "OEt", "name": "ethoxyl radical", "formula": "C2H5O", "smiles": "CC[O]", "spin": "doublet", "⟨S²⟩_in_ωB97M-V": 0.754}], "run_times": ["search over shapes, conformers and spins, with the learned potential OrbMol-v2, 2 runs (8 to 9 atoms): 22 to 33 s each on 4 vCPUs (AMD EPYC).", "PBE0-D3(BJ) relaxations and vibrations, in the DFT code, 3 runs (1 to 9 atoms): 8 to 104 s each on 4 vCPUs (AMD EPYC).", "single points in four functionals, with PBE0's charges and bond orders, in the DFT code, 3 runs (1 to 9 atoms): 12 to 64 s each on 4 vCPUs (AMD EPYC).", "CCSD(T) in a triple-zeta basis, and MP2 in a quadruple-zeta one, in the DFT code, 2 runs (8 to 9 atoms): 27 to 28 s each on 8 vCPUs (AMD EPYC).", "CCSD(T) in a triple-zeta basis, and MP2 in a quadruple-zeta one, in the DFT code (1 atoms): 7 s on 4 vCPUs (AMD EPYC).", "PBE0-D3(BJ) single points of the two unrelaxed fragments, in the DFT code (1 atoms): 12 s on 4 vCPUs (AMD EPYC)."]}